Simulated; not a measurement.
{"formula": "C6H6ClNO2", "space_group": "P2_1/c", "property": "Bader charges", "method": {"name": "r²SCAN+rVV10, with Bader's analysis of the density", "program": "our DFT code", "known_error": "In our tests on over 100 crystals, our DFT code's and VASP's mean charges of an element differed by 0.01 e in the median, and by about 0.3 e at most, in perchlorates, where our DFT code's match a calculation with all the electrons."}, "notes": ["Sites are numbered by element in the order of the structure's list, and are given only where an element's atoms differ by 0.05 e or more.", "A Bader charge is not an oxidation state: in a salt it's usually smaller, and in an alloy it also counts how the atoms share the space.", "Our own script averages the atoms' charges, and gives any maximum of the density on a bond between two like atoms of a non-metal or metalloid to those atoms.", "The remaining notes are on the crystal's structure and ground state.", "In a crystal of molecules, the gap in r²SCAN+rVV10 was typically 35 to 45% narrower than by G₀W₀ in our tests."], "structure": {"cell": {"a": 11.907, "b": 6.604, "c": 8.311, "beta": 90.04}, "sites": [["C", "4e", 0.0893, 0.1402, 0.338], ["C", "4e", 0.1466, 0.0053, 0.4422], ["C", "4e", 0.1969, 0.7063, 0.5428], ["C", "4e", 0.2352, 0.0407, 0.5504], ["C", "4e", 0.2672, 0.6487, 0.1111], ["C", "4e", 0.3861, 0.2395, 0.0117], ["H", "4e", 0.065, 0.7306, 0.3724], ["H", "4e", 0.1095, 0.1978, 0.8494], ["H", "4e", 0.1952, 0.5446, 0.5617], ["H", "4e", 0.3765, 0.241, 0.881], ["H", "4e", 0.4131, 0.0904, 0.052], ["H", "4e", 0.447, 0.1458, 0.5486], ["O", "4e", 0.0205, 0.0813, 0.2365], ["O", "4e", 0.279, 0.2242, 0.5868], ["N", "4e", 0.1259, 0.6995, 0.9425], ["Cl", "4e", 0.3773, 0.6982, 0.2383]], "relaxed_in": "r²SCAN+rVV10", "starting_structure": "a measured one from the Crystallography Open Database"}, "values": {"mean_charges_e": {"C": 0.51, "H": 0.15, "O": -1.19, "N": -1.36, "Cl": -0.25}, "charges_of_unlike_sites_e": {"C1": 0.97, "C2": 0.41, "C3": 0.53, "C4": 0.63, "C5": 0.08, "C6": 0.44, "H1": 0.56, "H2": 0.08, "H3": 0.15, "H4": 0.06, "H5": 0.05, "H6": 0.04}, "mean_basin_volumes_Å3": {"C": 8.9, "H": 5.8, "O": 15.7, "N": 13.1, "Cl": 30.2}}, "ground_state": {"method": "r²SCAN+rVV10", "program": "our DFT code", "energy_above_hull_meV_per_atom": 350, "magnetic_order": "none"}, "notes_on_the_results": {"notes": ["The remaining notes are on the crystal's structure and ground state.", "Its volume ends 9% smaller than in the measured structure from which it began. The calculation leaves out thermal and zero-point expansion.", "Another structure of this formula, a measured one (COD 2200033) in space group P2_1/m, made of separate Cl and C₆H₆O₂N groups, lies 153 meV per atom below the crystal."]}, "run_times": {"this_property": ["Our DFT code, r²SCAN+rVV10 single point with Bader charges (64 atoms, 72 k-points): 60 s on 16 vCPUs (Intel Xeon)."]}}